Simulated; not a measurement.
{"formula": "Hf2ZrPd4Sb4", "space_group": "I-42m", "property": "lattice thermal conductivity", "of": {"temperature_K": 600}, "method": {"name": "the phonons' Boltzmann equation with three-phonon, four-phonon and isotope scattering, and wave-like tunnelling between branches, on forces from r²SCAN", "program": "The DFT code, phono3py 4.13 and FourPhonon 1.3, with our own scripts for the force constants", "known_error": "In our test of r²SCAN near 300 K on 44 crystals that are bonded in three dimensions, it lay typically 13% above single crystals' measured values and 50% above polycrystals', and one in ten was off by a factor of 2."}, "notes": ["Hf and Zr are ordered here on sites with like surroundings, over which a real sample may mix them at random. The conductivity is the ordered model's. Scattering by disorder is left out, so the disordered alloy's may be several times lower, above all where it mixes unlike masses.", "The conductivity is a mean over directions, for the perfect lattice as it is at 0 K, whether or not that survives to this temperature.", "The force constants were fitted to the forces in 126 randomly displaced supercells, with Born charges found by perturbation theory with r²SCAN.", "The strongest bonds set the cubic forces' share, which says little of a loosely held atom.", "The carriers' medians are weighted by the heat that each mode carries, and that of the free path needn't be the product of the other two. These medians follow whichever modes still carry the heat, so more scattering can raise them.", "Branches are counted from the lowest at each wavevector.", "The phonons' mesh has 810 wavevectors, and a listed mode's share of the heat is that of all its equivalent wavevectors together. The modes nearest Γ also stand for the longer waves that the mesh misses, so their shares, and those of the lowest frequencies, depend on the mesh.", "Tunnelling between branches is in the conductivity, and is left out of the shares of the heat and of the medians.", "An element's sites are numbered in the order in which the structure lists them.", "Wavevectors q are in the reciprocal axes of the conventional cell.", "The values leave out spin–orbit coupling."], "caution": "The crystal's structure or ground state is in some doubt; see the notes after the results.", "structure": {"cell": {"a": 6.336, "c": 12.452}, "sites": [["Hf", "4d", 0, 0.5, 0.25], ["Zr", "2a", 0, 0, 0], ["Pd", "8i", 0.2407, 0.2407, 0.13], ["Sb", "4c", 0, 0.5, 0], ["Sb", "4e", 0, 0, 0.2606]], "relaxed_in": "r²SCAN", "starting_structure": "a calculated one from the Open Quantum Materials Database"}, "values": {"conductivity_W_per_m_K": 3.5, "conductivity_by_axis_W_per_m_K": {"a": 3.6, "b": 3.6, "c": 3.3}, "isotopically_pure_conductivity_W_per_m_K": 3.5, "conductivity_in_100_nm_grains_W_per_m_K": 2.3, "conductivity_by_axis_within_one_100_nm_grain_W_per_m_K": {"a": 2.4, "b": 2.4, "c": 2.0}, "frequency_below_which_heat_is_carried_in_100_nm_grains_cm-1": {"50%": 51, "90%": 108}, "percent_of_heat_by_the_lowest_three_branches_in_100_nm_grains": 74, "lattice_thermal_diffusivity_mm2_per_s": 2.0, "isochoric_heat_capacity_MJ_per_m3_K": 1.8, "heat_carriers": {"median_free_path_nm": 43, "median_speed_km_per_s": 2.2, "median_lifetime_ps": 17, "percent_of_heat_capacity_that_carries_half_the_heat": 0.85}, "frequency_below_which_heat_is_carried_cm-1": {"50%": 41, "90%": 93}, "percent_of_heat_by_frequency_cm-1": {"0 to 20": 15, "20 to 40": 34, "40 to 60": 25, "60 to 80": 11, "80 to 100": 7, "100 to 120": 2, "120 to 140": 2, "over 140": 3}, "percent_of_heat_by_branch": {"1": 27, "2": 28, "3": 29, "4": 2, "5": 2, "6": 2, "7 to 33": 10}, "modes_that_carry_the_most_heat": [{"branch": 3, "at": "q = (1/9, 0, 1/5)", "equivalent_wavevectors": 8, "frequency_cm-1": 35, "speed_km_per_s": 4.2, "lifetime_ps": 37, "percent_of_heat": 4.9}, {"branch": 3, "at": "q = (1/9, 0, 0)", "equivalent_wavevectors": 4, "frequency_cm-1": 25, "speed_km_per_s": 4.1, "lifetime_ps": 55, "percent_of_heat": 4.4}, {"branch": 1, "at": "q = (1/9, 0, 0)", "equivalent_wavevectors": 4, "frequency_cm-1": 14, "speed_km_per_s": 2.4, "lifetime_ps": 100, "percent_of_heat": 2.7}, {"branch": 3, "at": "q = (0, 0, 1/5)", "equivalent_wavevectors": 2, "frequency_cm-1": 23, "speed_km_per_s": 4.2, "lifetime_ps": 72, "percent_of_heat": 2.5}, {"branch": 2, "at": "q = (1/9, 0, 1/5)", "equivalent_wavevectors": 8, "frequency_cm-1": 20, "speed_km_per_s": 2.4, "lifetime_ps": 55, "percent_of_heat": 2.5}, {"branch": 1, "at": "q = (1/9, 0, 1/5)", "equivalent_wavevectors": 8, "frequency_cm-1": 16, "speed_km_per_s": 2.0, "lifetime_ps": 77, "percent_of_heat": 2.3}, {"branch": 2, "at": "q = (1/9, 0, 0)", "equivalent_wavevectors": 4, "frequency_cm-1": 15, "speed_km_per_s": 2.5, "lifetime_ps": 80, "percent_of_heat": 2.3}, {"branch": 3, "at": "q = (1/9, 1/9, 1/5)", "equivalent_wavevectors": 8, "frequency_cm-1": 44, "speed_km_per_s": 4.2, "lifetime_ps": 18, "percent_of_heat": 2.3}], "heat_capacity_weighted_anharmonic_linewidth_percent_of_frequency": 1.3, "cubic_forces_at_classical_thermal_displacements_percent_of_harmonic": 22, "four_phonon_percent_of_heat_carrying_phonons_scattering": 6, "tunnelling_percent_of_conductivity": 4}, "ground_state": {"method": "r²SCAN", "program": "dft", "energy_above_hull_meV_per_atom": 0, "magnetic_order": "none"}, "notes_on_the_results": {"notes": ["The conductivity would be 6% higher without four-phonon scattering, and unchanged in the relaxation-time approximation.", "Our own correction for the longest sound waves, which phono3py's mesh samples poorly, gives 13% of the conductivity.", "The grains' walls are taken to scatter every phonon. The conductivity in grains includes 0.14 W/(m K) of tunnelling, which was calculated again with the walls' scattering added to the modes' widths. The values by axis within one grain include tunnelling.", "Tunnelling isn't calculated again for the mean values without four-phonon scattering and with one isotope of each element, but is held at 0.14 W/(m K).", "By the fitted force constants, the lowest optical mode at Γ is 91 cm⁻¹, moving the atoms mostly perpendicular to c, with 51% of its kinetic energy on Sb (45% on Sb1), 28% on Pd and 20% on Hf; and the lowest mode of the waves that double the cell, at the zone-boundary point q = (0, 0, 1), is 50 cm⁻¹, moving the atoms mostly perpendicular to c, with 37% of its kinetic energy on Hf, 33% on Sb (20% on Sb2 and 13% on Sb1) and 30% on Pd. A mode can be low because its atoms are heavy, so these shares needn't show which atom is held most loosely.", "A separate calculation of its harmonic spectrum, by frozen waves, found no imaginary mode at its own wavevectors.", "The remaining notes are on the crystal's structure and ground state.", "Without spin–orbit coupling, a narrow gap in r²SCAN of a compound of Sb, Te, Hg or Tl can be too wide as well as too narrow."]}, "run_times": {"this_property": ["Drawing of randomly displaced supercells: 1 s on 4 vCPUs (AMD EPYC).", "r²SCAN single point, 118 runs: from 9 s (33 atoms, 12 k-points) to 64 s (55 atoms, 12 k-points) on 16 vCPUs, summing to 51 min.", "r²SCAN single point, 12 runs (33 atoms, 9 k-points): 24 to 51 s each on 4 vCPUs, summing to 7.8 min.", "r²SCAN DFPT permittivity and Born charges with their ground state (11 atoms, 5×5×5 k-mesh, further k-points of its own for the field's response): 59 s on 16 vCPUs (Intel Xeon).", "phono3py and FourPhonon, phonon Boltzmann transport with three-phonon scattering and randomly sampled four-phonon processes, after a fit of force constants to given forces (11 atoms, 810 three-phonon q-points): 3.2 min on 16 vCPUs (Intel Xeon).", "Together these used 15 vCPU-hours."]}}